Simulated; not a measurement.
{"formula": "Sc6VO12", "space_group": "R-3", "property": "magnetic ground state among collinear orders", "method": {"name": "r²SCAN", "program": "dft", "known_error": "On oxides and halides that come out as metals without a U in our tests, it told rightly whether a magnet has a net moment or is an antiferromagnet in 25 of 44, and gave moments to 32 of 38 that have no magnetic order. Its competing phases and elements may have used one too. Put on one zero, their energies agreed within 0.13 meV per atom in nine of ten, but about one magnetic run in fifty ended in another state."}, "notes": ["The moments are spins alone, and a site's is that within a sphere whose radius is about 0.4 of its atom's shortest bond.", "A label such as O1 counts that element's sites, in the structure's order.", "Without a U, r²SCAN can turn an insulating oxide or halide with moments into a metal.", "r²SCAN can give a metal moments that are too large, or that the real one lacks, and can choose the wrong order."], "caution": "Some of these results are doubtful; see the notes after them.", "values": {"magnetic_order": "ferromagnetic", "kind_of_order_is_decided_in_this_method": true, "net_moment_μB_per_formula_unit": 0.99, "magnetisation_T": 0.055, "site_moments_μB": {"V": -0.06, "O1": 0.07, "O2": 0.11}, "spin_polarisation_at_fermi_level_percent": -91, "list_of_orders": [{"order": "parallel spins", "energy_meV_per_magnetic_atom": 0}, {"order": "no moments", "energy_meV_per_magnetic_atom": 32}]}, "structure": {"cell": {"a": 9.141, "c": 8.687}, "sites": [["Sc", "18f", 0.04, 0.2554, 0.6435], ["V", "3a", 0, 0, 0], ["O", "18f", 0.0281, 0.2186, 0.3966], ["O", "18f", 0.0325, 0.1872, 0.8836]], "relaxed_in": "r²SCAN", "starting_structure": "a calculated one from the Alexandria database"}, "ground_state": {"method": "r²SCAN", "program": "dft", "energy_above_hull_meV_per_atom": 100}, "notes_on_the_results": {"notes": ["By their coarse meshes of k-points, the list's energies can be several meV off.", "The polarisation is averaged over about 0.1 eV, and is negative since it favours the minority spin.", "This is the lowest state found from four collinear starts. The list's distances and energies, per V, are from rougher runs with fewer k-points, on the structure relaxed from parallel spins. With the two compared states relaxed and with the full k-points, the best other state lies 28 meV per V higher.", "The ground state's Fermi level lies about 0.2 eV below a gap of about 2.1 eV, with 1 hole between them for every 19 atoms. The majority spin has a gap of 2.39 eV, with the Fermi level within 0.05 eV of its lower edge."]}}